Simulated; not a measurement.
{"formula": "YCo2Ga5", "space_group": "Immm", "property": "optical response and colour of a metal", "method": {"name": "r²SCAN", "program": "dft", "known_error": "In our tests on 21 metals, its reflectance near 633 nm missed the measured one by 4 percentage points in the median, but by 19 to 28 in copper, TiN and AuAl₂, and in an earlier test by 38 in VN."}, "notes": ["The spectrum is that of independent particles, without local fields or spin–orbit coupling. The free electrons' damping isn't calculated, but taken as 0.1 eV. The transitions between bands are smeared by 0.1 eV, and their lifetimes, which would smooth peaks and dips, are left out.", "A reflectance is a flat surface's at normal incidence, and the colour is that of its mirror reflection in daylight. They and ε are means over polarisations. The film is free-standing and has that mean ε, and the sunlight is AM1.5G. The sphere is far smaller than the wavelength, and a value for a range is a mean over photon energy. The dip is the lowest clear local minimum from 390 to 750 nm, and its place is only rough.", "The lowest plasmon is taken as the first energy at which ε₁ rises through zero with an ε₂ under 2, or under 5 if that zero is sharp. The strongest peak of energy loss can lie far higher. Over 8 eV ε₁ often grazes zero, so the plasmon can be many eV wide, and another zero could have counted. Its energy hasn't been tested against measurement.", "The remaining notes are on the crystal's structure and ground state.", "r²SCAN puts the magnetic metals Cr, Fe and Co too low in energy beside many of their compounds, so one that has been made can seem unstable, most of all where that element is among its competing phases."], "values": {"unscreened_plasma_energy_of_free_electrons_eV": 4.12, "least_unscreened_plasma_energy_over_polarisations_eV": 3.57, "polarisation_of_plasmon_and_onset": "along a", "lowest_plasmon_eV": 14.59, "interband_onset_eV": null, "reflectance_percent": {"450 nm": 49, "550 nm": 45, "633 nm": 50, "650 nm": 50}, "permittivity_at_633_nm": {"ε1": 2.7, "ε2": 17}, "dip_in_reflectance": {"wavelength_nm": 530, "reflectance_percent": 45}, "interband_ε2": {"0.5 eV": 51, "0.75 eV": 44, "1 eV": 31, "1.25 eV": 24, "1.5 eV": 19, "2 eV": 17, "3 eV": 15, "5 eV": 11}, "colour_CIELAB": {"L*": 74, "a*": 4, "b*": -1, "C*": 4}, "sunlight_absorbed_by_an_opaque_piece_percent": 45, "daylight_through_a_10_nm_film_percent": 28, "width_of_hyperbolic_range_eV": 0.0, "absorption_of_a_small_sphere_in_water_um2_per_um3": {"400 to 700 nm": 13, "700 to 1350 nm": 6.2}, "mean_interband_ε2_from_800_to_2500_nm": 33}, "structure": {"cell": {"a": 3.884, "b": 6.825, "c": 9.639}, "sites": [["Y", "2a", 0, 0, 0], ["Co", "4j", 0.5, 0, 0.265], ["Ga", "2d", 0.5, 0, 0.5], ["Ga", "8l", 0, 0.1956, 0.3437]], "relaxed_in": "r²SCAN", "starting_structure": "a calculated one from the Alexandria database"}, "ground_state": {"method": "r²SCAN", "program": "dft", "energy_above_hull_meV_per_atom": 70, "magnetic_order": "none"}, "notes_on_the_results": {"notes": ["The free electrons' plasma energy is 4.12 eV (4.6 along a, 3.6 along b and 4.2 along c). The plasmon is given for light polarised along a, where the crystal conducts best. That polarisation's ε₁ first rises through zero at 1.66 eV, but with an ε₂ of 15 that is too damped to count as a plasmon. The lowest zero that is sharp, or has little loss, is the plasmon at 14.59 eV.", "Up to 8 eV, the mean ε₂ of the transitions between bands has a local peak of 19 at 3.3 eV. For light polarised along a, the ε₂ of the transitions between bands is already over 1 at 0.3 eV, the lowest energy that is looked at, so no onset is given. A clear window, in which it stays under 1 just above the plasmon, is looked for only where the plasmon lies under 5 eV.", "At 633 nm, by axis, ε is 2.9 + 16i along a, −1.2 + 15i along b and 6.5 + 22i along c. Depending on the polarisation, it reflects 47% along a, 51% along b and 51% along c, a contrast of 4 points.", "The absorption of a small sphere of it in water has no strong, clear peak between 0.5 and 5 eV, but rises to 49 μm² per μm³ by 5 eV. The sphere's plasmon needs ε₁ near −3.5 and a small ε₂.", "From 1.07 eV to 2.08 eV, ε₁ is negative for one polarisation and positive for another, and that is the widest of several such stretches. But to count as hyperbolic it has to be larger in size than ε₂ in both, and no such range is 0.05 eV wide. Within that stretch it comes nearest at 1.44 eV, where ε is −4.7 + 17i along a, −11 + 26i along b and 8.2 + 18i along c."]}, "run_times": {"this_property": ["r²SCAN single point with independent-particle optics (8 atoms, 540 k-points, 270-point k-mesh for the optics, 111 bands, k·p interpolation between the k-points): 88 s on 4 vCPUs (AMD EPYC)."]}}